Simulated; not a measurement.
{"formula": "C15H16BrNO5", "space_group": "P-1", "property": "Bader charges", "method": {"name": "r²SCAN+rVV10, with Bader's analysis of the density", "program": "our DFT code", "known_error": "In our tests on over 100 crystals, our DFT code's and VASP's mean charges of an element differed by 0.01 e in the median, and by about 0.3 e at most, in perchlorates, where our DFT code's match a calculation with all the electrons."}, "notes": ["Sites are numbered by element in the order of the structure's list, and are given only where an element's atoms differ by 0.05 e or more.", "A Bader charge is not an oxidation state: in a salt it's usually smaller, and in an alloy it also counts how the atoms share the space.", "Our own script averages the atoms' charges, and gives any maximum of the density on a bond between two like atoms of a non-metal or metalloid to those atoms.", "The remaining notes are on the crystal's structure and ground state.", "In a crystal of molecules, the gap in r²SCAN+rVV10 was typically 35 to 45% narrower than by G₀W₀ in our tests."], "values": {"mean_charges_e": {"C": 0.2, "H": 0.07, "O": -0.9, "N": 0.42, "Br": -0.1}, "charges_of_unlike_sites_e": {"C1": 0.06, "C2": -0.01, "C3": -0.02, "C4": -0.03, "C5": 0.02, "C6": -0.03, "C7": 0.23, "C8": -0.05, "C9": 1.01, "C10": -0.03, "C11": -0.14, "C12": 0.0, "C13": 1.68, "C14": -0.01, "C15": 0.39, "H1": 0.02, "H2": 0.08, "H3": 0.05, "H4": 0.11, "H5": 0.07, "H6": 0.13, "H7": 0.06, "H8": 0.01, "H9": 0.05, "H10": 0.09, "H11": 0.12, "H12": 0.04, "H13": 0.09, "H14": 0.06, "H15": 0.04, "H16": 0.09, "O1": -1.16, "O2": -0.49, "O3": -0.51, "O4": -1.14, "O5": -1.22}, "mean_basin_volumes_Å3": {"C": 9.6, "H": 6.3, "O": 16.1, "N": 6.6, "Br": 35.8}}, "structure": {"cell": {"a": 8.185, "b": 10.471, "c": 10.331, "alpha": 96.78, "beta": 114.97, "gamma": 104.92}, "sites": [["C", "2i", 0.0183, 0.282, 0.2055], ["C", "2i", 0.045, 0.7761, 0.0641], ["C", "2i", 0.0745, 0.8128, 0.9483], ["C", "2i", 0.1139, 0.7896, 0.5632], ["C", "2i", 0.1364, 0.8687, 0.2022], ["C", "2i", 0.1255, 0.6699, 0.7655], ["C", "2i", 0.1944, 0.4023, 0.236], ["C", "2i", 0.179, 0.7026, 0.6632], ["C", "2i", 0.2015, 0.5786, 0.8513], ["C", "2i", 0.197, 0.944, 0.9733], ["C", "2i", 0.256, 0.9984, 0.2231], ["C", "2i", 0.2882, 0.0383, 0.11], ["C", "2i", 0.3502, 0.5268, 0.8322], ["C", "2i", 0.3586, 0.1882, 0.786], ["C", "2i", 0.4129, 0.3276, 0.7598], ["H", "2i", 0.023, 0.8398, 0.5841], ["H", "2i", 0.034, 0.7262, 0.4491], ["H", "2i", 0.0705, 0.2228, 0.284], ["H", "2i", 0.048, 0.3247, 0.9502], ["H", "2i", 0.1142, 0.8389, 0.2919], ["H", "2i", 0.1668, 0.4596, 0.1531], ["H", "2i", 0.2383, 0.8665, 0.5695], ["H", "2i", 0.2125, 0.1246, 0.7037], ["H", "2i", 0.2206, 0.9738, 0.8838], ["H", "2i", 0.281, 0.6605, 0.6496], ["H", "2i", 0.3145, 0.3677, 0.2514], ["H", "2i", 0.3698, 0.1977, 0.896], ["H", "2i", 0.3798, 0.1408, 0.1269], ["H", "2i", 0.3967, 0.3228, 0.649], ["H", "2i", 0.4569, 0.1375, 0.7787], ["H", "2i", 0.442, 0.608, 0.1589], ["O", "2i", 0.1583, 0.5445, 0.945], ["O", "2i", 0.2514, 0.6166, 0.3738], ["O", "2i", 0.3048, 0.4616, 0.491], ["O", "2i", 0.2803, 0.3935, 0.7715], ["O", "2i", 0.5141, 0.6018, 0.8796], ["N", "2i", 0.2566, 0.5015, 0.3781], ["Br", "2i", 0.3798, 0.1268, 0.4112]], "relaxed_in": "r²SCAN+rVV10", "starting_structure": "a measured one from the Crystallography Open Database"}, "ground_state": {"method": "r²SCAN+rVV10", "program": "our DFT code", "energy_above_hull_meV_per_atom": 335, "magnetic_order": "none"}, "notes_on_the_results": {"notes": ["The remaining notes are on the crystal's structure and ground state.", "Its volume ends 9% smaller than in the measured structure from which it began. The calculation leaves out thermal and zero-point expansion."]}, "run_times": {"this_property": ["Our DFT code, r²SCAN+rVV10 single point with Bader charges (76 atoms, 60 k-points): 1.8 min on 16 vCPUs (Intel Xeon)."]}}